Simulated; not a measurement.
{"formula": "MnAl2O4", "space_group": "Fd-3m", "property": "a first look at the mean thermal expansion and, from orthorhombic up, each axis's", "method": {"name": "quasi-harmonic phonons in a learned potential, starting from the crystal as relaxed in r²SCAN+U (U = 1.7 eV on Mn)", "program": "the learned potential PET-OMat", "settings": {"potential": "PET-OMat"}, "run_in": "PET-OMat", "by_quantity": ["bulk modulus: PET-OMat, Reuss's bound at 300 K, on a structure that the potential relaxed and DFT didn't", "Grüneisen parameter, linear thermal expansion: PET-OMat, quasi-harmonic to first order, on a structure that the potential relaxed and DFT didn't, at 300 K", "heat capacity: PET-OMat, quasi-harmonic to first order, at constant pressure, on a structure that the potential relaxed and DFT didn't, at 300 K", "mean linear thermal expansion: PET-OMat, quasi-harmonic to first order, on a structure that the potential relaxed and DFT didn't"], "in_general": "The potential, not DFT, relaxes the crystal, whose phonons are calculated with it pulled and pushed. Grüneisen's relation gives the expansion, at the volume of 0 K. A potential's phonons can change erratically with strain. Which axis expands most is often wrong. The potential gives the forces and stresses. Our own scripts relax the crystal and take its compliance and force constants by finite differences, phonopy interpolates those, and the scripts sum over the modes.", "caveats": ["This first-order formula was chosen here over the full quasi-harmonic one because it matched measured expansions better, and this crystal may have been among those compared."]}, "structure": {"origin_choice": 2, "cell": {"a": 8.209}, "sites": [["Mn", "8a", 0.125, 0.125, 0.125], ["Al", "16d", 0.5, 0.5, 0.5], ["O", "32e", 0.2665, 0.2665, 0.2665]], "relaxed_in": "r²SCAN+U (U = 1.7 eV on Mn)", "starting_structure": "a calculated one from the Materials Project"}, "values": {"mean_linear_thermal_expansion_at_300_K_by_a_learned_potential_in_10⁻⁶/K": 6.4, "mean_linear_thermal_expansion_from_300_to_1000_K_by_a_learned_potential_in_10⁻⁶/K": 8.4, "mean_Grüneisen_parameter_at_300_K_by_a_learned_potential": 1.13, "thermal_pressure_coefficient_at_300_K_by_a_learned_potential_in_MPa/K": 3.28, "Reuss_bulk_modulus_at_300_K_by_a_learned_potential_in_GPa": "167.8 (and 176.3 at 0 K without vibrations)", "heat_capacity_at_constant_pressure_at_300_K_by_a_learned_potential_in_J/(K·mol_of_atoms)": 18.1, "thermal_expansion_along_a_at_300_K_by_a_learned_potential_in_10⁻⁶/K": 6.4, "thermal_expansion_along_b_at_300_K_by_a_learned_potential_in_10⁻⁶/K": 6.4, "thermal_expansion_along_c_at_300_K_by_a_learned_potential_in_10⁻⁶/K": 6.4}, "notes_on_the_results": {"notes": ["Thermal expansion, quasi-harmonic to first order, in the learned potential PET-OMat, which learned PBE. The potential itself relaxed the crystal, to 10.22 Å³ per atom, and every value here is for that structure, which DFT didn't relax. The phonons are on a dense mesh, with the crystal pulled and pushed a little. It leaves out electrons, spins, defects, melting and other changes of phase, and any anharmonicity beyond the modes' shift with strain. PET-OMat learned the oxides and fluorides of Mn with a Hubbard U. PET-OMat takes no spins as input, and learned mostly from parallel ones.", "At 300 K the mean linear coefficient is 6.4 × 10⁻⁶/K. The mean coefficient is 0.9 at 100 K, 4.3 at 200 K, 7.5 at 400 K, 8.2 at 500 K, 8.7 at 700 K, 9.1 at 1000 K and 9.2 at 1300 K, and averages 8.4 from 300 to 1000 K. The modes and the stiffness are kept as at 0 K, so a real crystal's coefficient usually rises further when hot.", "At 300 K the coefficient is the mean Grüneisen parameter, 1.13, times the heat capacity, 2.90 J/(K cm³), over three times the bulk modulus, 169.6 GPa by Reuss's bound, all at the volume that zero-point motion gives at 0 K. The first two multiply to the thermal pressure coefficient, by which the pressure rises at fixed volume: 3.28 MPa/K.", "The lowest third of the modes, at 215 cm⁻¹ on average and with 39% of their kinetic energy on Mn, have a Grüneisen parameter of 0.55, and add 1.3 × 10⁻⁶/K to the mean coefficient. For the middle third (404 cm⁻¹, 59% on O) those are 1.74 and 3.4, and for the highest (604 cm⁻¹, 80% on O) 1.28 and 1.8.", "Zero-point motion changes the static crystal's volume by +0.92%, and warming to 300 K by a further +0.25%. That takes the bulk modulus from the static crystal's 176.3 GPa to 167.8. The heat capacity at 300 K is 18.0 J/(K·mol of atoms) at constant volume, and 18.1 at constant pressure."]}, "run_times": {"this_calculation": ["The learned potential PET-OMat, relaxation (14 atoms): 12 s on 4 vCPUs (AMD EPYC).", "The learned potential PET-OMat, relaxation, and quasi-harmonic phonons in supercells (14-atom unit cell): 82 s on 4 vCPUs (AMD EPYC).", "Together these used 6.3 vCPU-minutes."]}}